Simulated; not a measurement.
{"formula": "V6CoGa", "space_group": "Pm-3", "property": "surface energy and work function", "of": {"face": "(1 0 0)", "terminations": ["V2Ga, with V at 1.20 Å beneath it as cut", "V, with V2Co at 1.14 Å beneath it as cut"]}, "method": {"name": "r²SCAN on a slab", "program": "dft", "known_error": "In our r²SCAN tests, work functions were 0.2 eV too low on average and up to 0.7 (37 faces of 16 crystals), and five elements' mean surface energies within 21% of measurement; compounds' are untested."}, "notes": ["The slab has no spin, so any moment that Co would take up at the face is left out.", "The surface stress is rough: in our test on one face of a metal, it went from 0.8 to 1.9 N/m with the mesh and the thickness.", "The cut breaks 41.1 V–V (2.41 to 2.87 Å), 18.3 V–Ga (2.63 Å) and 9.1 V–Co (2.60 Å) bonds per nm², for the two new faces together.", "The slab's two sides differ, so its energy and stress are their means, and any pair of numbers is in the order of the terminations.", "The slab is bare and stoichiometric. A learned potential (PET-OMat) chose its cut and starting positions, from which r²SCAN relaxed it, with its middle held. A reconstruction may have been missed, and no other thickness was tried.", "The remaining notes are on the crystal's structure and ground state.", "r²SCAN puts the magnetic metals Cr, Fe and Co too low in energy beside many of their compounds, so one that has been made can seem unstable, most of all where that element is among its competing phases."], "values": {"mean_surface_energy_J_per_m2": 2.67, "work_function_eV": [4.49, 4.0], "mean_tensile_surface_stress_averaged_over_directions_N_per_m": 3.2, "outer_atoms_move_out_from_slab_middle_A": [{"V": -0.22, "Ga": 0.15}, {"V": -0.08}]}, "structure": {"cell": {"a": 4.681}, "sites": [["V", "6f", 0.2428, 0, 0.5], ["Co", "1a", 0, 0, 0], ["Ga", "1b", 0.5, 0.5, 0.5]], "relaxed_in": "r²SCAN", "starting_structure": "a calculated one from the Open Quantum Materials Database", "slab": {"atoms": 24, "thickness_A": 14.0, "surface_cell": {"a": 4.68, "b": 4.68, "gamma": 90.0}}}, "ground_state": {"method": "r²SCAN", "program": "dft", "energy_above_hull_meV_per_atom": 37, "magnetic_order": "none"}, "notes_on_the_results": {"notes": ["Another cut of this face gives 2.77 J/m², as the mean of its two sides."]}, "run_times": {"this_property": ["The learned potential PET-OMat, first guess at the structure, which DFT may not use (8 atoms): 9 s on 4 vCPUs (AMD EPYC).", "The learned potential PET-OMat, screening and relaxations of candidate slabs, 3 runs (at most 112 atoms): from 52 s (1 face) to 4.2 min (9 faces) on 16 vCPUs (AMD EPYC), summing to 5.9 min.", "r²SCAN relaxation in a fixed cell, 7 runs (cell with vacuum): from 27 s (32 atoms, 36 k-points, 6 steps) to 6.2 min (64 atoms, 24 k-points, 6 steps) on 16 vCPUs, summing to 15 min.", "r²SCAN single point, 10 runs: from 20 s (16 atoms, 1,008 k-points) to 3.7 min (64 atoms, 60 k-points, cell with vacuum) on 16 vCPUs, summing to 13 min.", "r²SCAN single point, 3 runs (8 atoms): from 72 s (2,016 k-points) to 2.8 min (1,944 k-points) on 4 vCPUs (Intel Xeon), summing to 5.8 min.", "Together these used 9.6 vCPU-hours.", "These runs were for 7 cuts of its faces together."]}}